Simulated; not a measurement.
{"formula": "C2H5NaO6P2Zn", "space_group": "P2_1/c", "property": "band gap under pressure", "method": {"name": "r²SCAN+rVV10, from cells of slightly less and more volume with the shape and atoms relaxed, at 0 K", "program": "dft", "known_error": "In our tests of r²SCAN on nine mostly stiff crystals without moments, the gap's dE/d ln V was on average 1.0 eV from the measured one and its dE/dP 7 meV per GPa, though a soft crystal's error per GPa can be many times that."}, "notes": ["The remaining notes are on the crystal's structure and ground state.", "The gap in r²SCAN+rVV10 is typically 20 to 30% too narrow, by our tests."], "structure": {"cell": {"a": 5.235, "b": 16.1, "c": 9.866, "beta": 120.79}, "sites": [["Na", "4e", 0.2431, 0.1501, 0.3197], ["Zn", "4e", 0.4801, 0.6882, 0.3931], ["H", "4e", 0.0944, 0.5623, 0.5933], ["H", "4e", 0.2216, 0.6097, 0.7775], ["H", "4e", 0.2348, 0.5122, 0.9753], ["H", "4e", 0.2665, 0.1233, 0.675], ["H", "4e", 0.3825, 0.093, 0.869], ["C", "4e", 0.2525, 0.6078, 0.6759], ["C", "4e", 0.4265, 0.0842, 0.7727], ["P", "4e", 0.1563, 0.7082, 0.5811], ["P", "4e", 0.3345, 0.5231, 0.2192], ["O", "4e", 0.0152, 0.5382, 0.1723], ["O", "4e", 0.1478, 0.2355, 0.9459], ["O", "4e", 0.1476, 0.7005, 0.4231], ["O", "4e", 0.3802, 0.5425, 0.0753], ["O", "4e", 0.3987, 0.7309, 0.19], ["O", "4e", 0.4336, 0.0756, 0.1447]], "relaxed_in": "r²SCAN+rVV10", "starting_structure": "a measured one from the Crystallography Open Database"}, "values": {"gap_slope_with_pressure_meV_per_GPa": 74.8, "gap_slope_with_log_volume_eV": -2.62, "least_direct_gap_slope_with_log_volume_eV": -2.59, "hydrostatic_bulk_modulus_GPa": 35.0}, "ground_state": {"method": "r²SCAN+rVV10", "program": "dft", "energy_above_hull_meV_per_atom": 30, "band_gap_eV": 5.38, "magnetic_order": "none"}, "notes_on_the_results": {"notes": ["With 2% less and more volume (steps of 0.02 in ln V), and the shape and atoms relaxed, the pressure changes by +0.74 and −0.66 GPa, which is a bulk modulus of 35.0 GPa. Each 1% of volume changes a by 0.24%, b by 0.33% and c by 0.49%, and the angles too.", "The r²SCAN+rVV10 gap changes by +53 meV when squeezed and by −52 meV when stretched, so dE/d ln V is −2.62 eV and dE/dP is 74.8 meV per GPa.", "The least direct gap changes by +52 meV when squeezed and by −51 meV when stretched, so its dE/d ln V is −2.59 eV and its dE/dP is 73.9 meV per GPa."]}, "run_times": {"this_property": ["r²SCAN+rVV10 relaxation in a fixed cell, 7 runs (68 atoms, 56 k-points): from 34 s (5 steps) to 3.1 min (8 steps) on 16 vCPUs, summing to 9.9 min.", "r²SCAN+rVV10 single point with band energies, 3 runs (68 atoms, 12 k-points): from 16 s to 29 s (both of those: bands at 34 k-points) on 16 vCPUs, summing to 65 s.", "Together these used 2.9 vCPU-hours."]}}